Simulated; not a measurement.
{"formula": "BaAl2O4", "space_group": "P6_322", "property": "quasiparticle band gap", "method": {"name": "G₀W₀ from r²SCAN, without phonons or spin–orbit coupling, but for the values that name the coupling", "program": "dft", "known_error": "In our tests on 25 oxides such as SnO₂, CaO and LaAlO₃, G₀W₀ from r²SCAN missed 12 measured band gaps by 0.4 eV on average, either way, and lay 0.3 above 13 edges of absorption."}, "notes": ["For the gap with spin–orbit coupling, each band edge is moved as the coupling moves it in r²SCAN.", "Excitons absorb light below this gap: by some tens of meV in a covalent semiconductor, by up to several tenths of an eV in an oxide, and by 1 to 4 eV where molecular ions or separate groups, such as NO₂⁻ or VO₄³⁻, hold them.", "The DFT code gives the quasiparticle levels, and our own scripts extrapolate them in plane waves and k-points and interpolate them onto a denser mesh of k-points.", "Coordinates of k are in the reciprocal axes of the conventional cell."], "structure": {"cell": {"a": 5.203, "c": 8.894}, "sites": [["Ba", "2b", 0, 0, 0.25], ["Al", "4f", "1/3", "2/3", 0.0541], ["O", "2c", "1/3", "2/3", 0.25], ["O", "6g", 0.6463, 0, 0]], "relaxed_in": "r²SCAN", "starting_structure": "a calculated one from the Materials Project"}, "values": {"band_gap_eV": 6.73, "gap_type": "indirect", "valence_top_at": "K", "conduction_bottom_at": "Γ", "least_direct_gap_eV": 6.89, "least_direct_gap_at": "near k = (0, 0, 0.11)", "numerical_error_eV": 0.11, "quasiparticle_weight_at_valence_top": 0.79, "quasiparticle_weight_at_conduction_bottom": 0.87, "gap_between_the_same_states_in_r²SCAN_eV": 4.54, "gap_between_the_same_states_with_bare_exchange_eV": 13.4, "band_gap_with_spin_orbit_eV": 6.73, "least_direct_gap_with_spin_orbit_eV": 6.88}, "measured": ["Measured on BaAl2O4 (P63): band gap 5.8 eV (approximate).", "Measured on BaAl2O4 (P63): optical gap 6.5 eV (roughly, at 10 K, by ultraviolet excitation spectroscopy, on a powder)."], "ground_state": {"method": "r²SCAN", "program": "dft", "energy_above_hull_meV_per_atom": 0, "band_gap_eV": 4.54, "magnetic_order": "none"}, "notes_on_the_results": {"notes": ["On 48 k-points, with the screening and the empty bands cut off at 100 eV, G₀W₀'s gap is an unconverged 6.11 eV. Extrapolating the mesh, from 24 and 48 points, changes that by −0.01 eV. Extrapolating the basis, by runs with harder PAW files and cutoffs of up to 260 eV on a coarser mesh, and by a remainder that is fitted to higher cutoffs in small cells, changes it by +0.63 eV. An edge lies between the mesh's points, where the correction is interpolated. The numerical error is about ±0.11 eV, mostly from the basis.", "Spin–orbit coupling changes r²SCAN's gap by under 0.02 eV."]}, "run_times": {"this_property": ["G₀W₀@r²SCAN quasiparticle energies with their ground state, 5 runs (14 atoms): from 27 s (3 k-points, 514 bands, 100 eV screening cutoff) to 7.1 min (24 k-points, 514 bands, 100 eV screening cutoff) on 4 vCPUs (AMD EPYC), summing to 19 min.", "G₀W₀@r²SCAN quasiparticle energies with their ground state (14 atoms, 3 k-points, 2,041 bands, 260 eV screening cutoff): 2.5 min on 16 vCPUs (AMD EPYC).", "r²SCAN single point with band energies, 2 runs (14 atoms, 75 k-points): 9 s (bands at 2 k-points) and 12 s (bands at 8 k-points) on 4 vCPUs (Intel Xeon).", "r²SCAN+SOC single point with band energies (14 atoms, 75 k-points, with a search for the band edges): 41 s on 16 vCPUs (AMD EPYC).", "Together these used 2.1 vCPU-hours."]}}